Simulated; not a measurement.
{"step": "SiIN(CH3)2* → SiN(CH3)2* + I*", "face": "TaSi₂(10-12)", "about": "Part of a network of reactions for the thermal atomic layer deposition of TaSi2 on itself. The slab was cut from the crystal at rev-vdW-DF2's lattice (a = 4.800, c = 6.586 Å), and is 7.6 Å thick, with its lowest 52% of atoms held and Si outermost. In rev-vdW-DF2 it had the lowest surface energy of 24 endings of 6 low-index faces that aren't polar, each in its smallest cell, at chemical potentials midway between those of the film's equilibria with its two neighbouring solids. In rev-vdW-DF2's tests of this slab with Cl, CO and an adatom, a finer k-mesh than the energies' moved an energy of adsorption by up to 0.009 eV (0.6%), a wider cell (where the site was the same) by 0.01 eV (0.7%), and more held layers by 0.06 eV (3.8%), where the percentages are of those energies' mean size.", "method": "Plane-wave PAW DFT in our DFT code. rev-vdW-DF2 made the structures and vibrations, from starts that learned potentials proposed, and r²SCAN+rVV10, optB88-vdW and RPBE are single points on those structures. optB88-vdW is close kin to rev-vdW-DF2, so their agreement shows little, and RPBE has no dispersion, so it binds large fragments too weakly. A star marks what is adsorbed. Each fragment is alone in its cell on a clean face, where a film that grows is crowded and rough. Energies are electronic, with no zero-point energy unless they say so. The slab is Ta27Si60, with its lowest 45 atoms held, in a cell of 1.53 nm² by 25 Å, with a dipole correction. Its k-mesh is 2×2 shifted for structures and 3×3 shifted for energies, which are extrapolated from a Gaussian smearing of 0.2 eV. Each energy had a search for lower electronic states. rev-vdW-DF2's also tested for a magnet, and the other methods have spin only where it found one. Wavenumbers are with the slab held still, so by the reduced mass the stretch of a bond to one of its atoms is too low, by up to about half where that atom is much the lighter. Reactants and products are each at their lowest found, and apart, from runs that aren't among those timed here. Atoms count as bonded within 1.22 times the sum of their covalent radii plus 0.1 Å, and hollows of different stacking aren't told apart.", "search": "The learned potential PET-MAD began 18 scans and 40 guesses with the bonds half made, and refined the lowest, which it also tried at 24 other places. Another learned potential climbed from 32 copies of the lowest tops. DFT tried 4 of the lowest paths, and a lower one may exist. Moves between sites and conformers are taken to be faster than the step. One calculator jumped between all these structures, which is the likely cause of any warning on its trajectory's energy.", "known_errors": ["Against 15 barriers of small molecules on Ru, Rh, Ir and NiAl, derived from measurements (three are those of functionals that match molecular beams, one of them RPBE), the mean absolute error was 0.41 eV (46% of the mean size) in rev-vdW-DF2, 0.50 (55%) in r²SCAN+rVV10, 0.35 (39%) in optB88-vdW and 0.16 (18%) in RPBE. On average rev-vdW-DF2 put the 7 from the gas 0.56 eV (77%) too low, the 5 splittings on the surface 0.29 eV (31%) too low and the 3 recombinations 0.28 eV (22%) too high. In rev-vdW-DF2, 29 differences between them of over 0.2 eV (0.87 on average) were 58% off, and 86% had the right sign. So rev-vdW-DF2 missed our pass mark (0.2 eV and 25%, with differences under 50% off and 85% right in sign). RPBE met it. Trends between faces are barely tested. No measured case had a halogen, a precursor or a large ligand, or was on Mo or a silicide.", "A random 162 steps were searched again on PET-MAD alone, about three times as hard and from another seed. In rev-vdW-DF2 its top was over 0.1 eV lower (about 14% of a typical barrier) in 24, and that much higher in 11. Only 10 of the lower ones were converged saddles that lead to the products, and those were at most 0.5 eV lower.", "As a test of the program alone, VASP made r²SCAN+rVV10 single points on the same structures for 1099 steps of smaller fragments without spin. Its barriers differed from our DFT code's by a mean 0.004 eV (0.6% of their mean size), and by at most 0.03."], "outcome": "The top is a saddle that was converged on DFT's forces, with a negative curvature along its mode. DFT relaxations from its two sides gave the structures before and after it. Those could stop at 0.05 eV/Å, so either may be a shelf and no true minimum.", "top_above_the_reactants_eV": {"rev-vdW-DF2": 0.51, "r²SCAN+rVV10": 0.59, "optB88-vdW": 0.5, "RPBE": 0.27, "range": "0.32 eV, 68% of their mean size (0.09 eV without RPBE)"}, "reaction_energy_eV": {"rev-vdW-DF2": -0.31, "r²SCAN+rVV10": -0.36, "optB88-vdW": -0.31, "RPBE": -0.36, "range": "0.05 eV, 15% of their mean size (0.05 eV without RPBE)", "signs": "agree"}, "rates": {"about": "By transition-state theory, at kT/h over the highest in free energy of the top and the two sides, with no tunnelling, diffusion or count of equivalent paths. Where two fragments meet, a constant is per site, and is to be multiplied by both coverages. The adsorbate's atoms vibrate harmonically on a rigid slab, with imaginary modes and those under 50 cm⁻¹ raised to that, which understates the entropy of what is loosely bound.", "°C": [200, 300, 400], "forward": {"rev-vdW-DF2_zero_point_change_to_the_top_eV": -0.03, "rev-vdW-DF2_prefactor_over_the_top_at_300_°C_per_s": "1.2e+13", "log10_rate_constant_per_s": {"rev-vdW-DF2": [7.9, 8.9, 9.5], "r²SCAN+rVV10": [7.1, 8.2, 9.0], "optB88-vdW": [8.1, 9.0, 9.6], "RPBE": [10.5, 10.9, 11.3], "range": [3.4, 2.7, 2.3], "range_without_RPBE": [1.0, 0.8, 0.6]}}, "backward": {"rev-vdW-DF2_zero_point_change_to_the_top_eV": 0.0, "rev-vdW-DF2_prefactor_over_the_top_at_300_°C_per_s": "8.5e+11", "log10_rate_constant_per_s": {"rev-vdW-DF2": [3.2, 4.7, 5.8], "r²SCAN+rVV10": [1.8, 3.6, 4.8], "optB88-vdW": [3.3, 4.8, 5.9], "RPBE": [5.2, 6.4, 7.2], "range": [3.4, 2.8, 2.4], "range_without_RPBE": [1.5, 1.2, 1.1]}}}, "in_rev-vdW-DF2": {"apart": {"SiIN(CH3)2*": "N to 1 Si; Si to 1 Si and 2 Ta", "SiN(CH3)2*": "Si to 3 Si and 2 Ta", "I*": "I to 1 Si and 2 Ta"}, "along_the_path": {"before": {"eV_against_the_top_on_the_structures_mesh": -0.34, "parting_Si10–I11_Å": 2.55, "bonded": "N to 1 Si; Si to 1 Si and 2 Ta"}, "top": {"eV_against_the_top_on_the_structures_mesh": 0.0, "parting_Si10–I11_Å": 2.87, "bonded": "Si to 2 Si and 2 Ta; I to 1 Si"}, "after": {"eV_against_the_top_on_the_structures_mesh": -0.64, "parting_Si10–I11_Å": 3.79, "bonded": "Si to 1 Si and 2 Ta; I to 1 Si and 1 Ta"}}, "at_the_top": {"bonds_to_the_slab_Å": {"Si10–Si(s)": [2.5, 2.9], "Si10–Ta(s)": [2.58, 2.59], "I11–Si(s)": [2.8]}, "own_bonds_Å": {"C1–N5": 1.46, "N5–C6": 1.47, "N5–Si10": 1.79, "Si10–I11": 2.87}, "bader_charge_e": -0.44, "bader_charges_e": {"C1": 0.32, "N5": -1.38, "C6": 0.32, "Si10": 0.58, "I11": -0.39}, "work_function_eV": {"clean": 4.94, "with_it": 4.4}, "d_band_centre_of_the_bonded_atoms_when_clean_eV": 0.62, "largest_move_of_a_slab_atom_Å": 0.11, "wavenumbers_cm-1": "48i 30 70 76 89 119 143 187 206 208 272 322 333 386 601 932 1026 1065 1119 1138 1228 1383 1406 1423 1428 1439 1450 2901 2906 2960 2964 3010 3012", "structure_Å": "C1 0.00 0.00 2.95; H2 -0.55 0.66 2.27; H3 0.92 0.51 3.28; H4 -0.63 -0.20 3.84; N5 0.35 -1.25 2.28; C6 1.10 -2.16 3.14; H7 2.02 -1.65 3.50; H8 1.39 -3.06 2.58; H9 0.50 -2.45 4.02; Si10 -0.67 -1.91 0.97; I11 -3.18 -2.06 2.36; Ta(s) -0.88 -0.53 -1.20; Ta(s) 0.50 -3.44 -0.76; Si(s) -3.21 -1.57 -0.39; Si(s) 1.50 -1.04 0.08"}}, "notes_on_the_results": {"doubts": ["I* moves an atom of the slab by 1.39 Å, so it doesn't simply lie on the face as that was cut."]}, "run_times": ["a search for a fragment's poses with the learned potential PET-MAD (98 atoms): 689 s on 16 vCPUs (AMD EPYC).", "a search for a step's saddles with the learned potential PET-MAD (98 atoms): 1,735 s on 16 vCPUs (Intel Xeon).", "rev-vdW-DF2 search for a saddle and its ends in our DFT code, with the learned potential PET-MAD choosing the steps, 3 runs (98 atoms): 568 to 999 s each on 16 vCPUs (AMD EPYC, Intel Xeon).", "rev-vdW-DF2 relaxation of a slab in our DFT code (87 atoms): 36 s on 16 vCPUs (AMD EPYC).", "rev-vdW-DF2 single point on a slab in our DFT code, with a search for lower electronic states, 3 runs (87 to 98 atoms): 24 to 456 s each on 16 vCPUs (AMD EPYC, Intel Xeon).", "r²SCAN+rVV10 single point on a slab in our DFT code, with a search for lower electronic states, 2 runs (87 to 98 atoms): 135 to 213 s each on 16 vCPUs (AMD EPYC).", "optB88-vdW single point on a slab in our DFT code, with a search for lower electronic states, 2 runs (87 to 98 atoms): 43 to 94 s each on 16 vCPUs (AMD EPYC).", "RPBE single point on a slab in our DFT code, with a search for lower electronic states, 2 runs (87 to 98 atoms): 48 to 137 s each on 16 vCPUs (AMD EPYC, Intel Xeon).", "searches for saddles and their ends with a learned potential, and not DFT (98 atoms): 28 s on one shared H100.", "rev-vdW-DF2 force constants of an adsorbate by finite differences in our DFT code, 2 runs (98 atoms): 721 to 2,541 s each on 16 vCPUs (AMD EPYC, Intel Xeon)."]}